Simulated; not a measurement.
{"formula": "Sc2Ni2Ag", "space_group": "P4/mbm", "property": "electric field gradients and quadrupole couplings", "method": {"name": "r²SCAN", "program": "our DFT code", "known_error": "In our tests on 74 crystals, 83 quadrupole couplings of various elements lay typically 10% from the measured ones, and within 25% four times in five, though small ones can be far off."}, "notes": ["The gradients are for atoms at rest. Vzz is the tensor's principal value of largest size. A coupling is the size of eQVzz/h, for the isotope's tabulated quadrupole moment Q (Stone, IAEA, INDC(NDS)-0833, 2021).", "The gradient at Ni is less sure than the known error says. In our repeats of gradients over 0.3 × 10²¹ V/m² that passed our other checks, our DFT code's and VASP's sizes differed by over a quarter at 17 of 48 sites of Ni and 12 of 44 of Ir, against 4% of all others."], "caution": "Some of these results are doubtful; see the notes after them.", "structure": {"cell": {"a": 7.027, "c": 3.284}, "sites": [["Sc", "4g", 0.1706, 0.6706, 0], ["Ni", "4h", 0.3755, 0.8755, 0.5], ["Ag", "2b", 0, 0, 0.5]], "relaxed_in": "r²SCAN", "starting_structure": "a calculated one from the Alexandria database"}, "values": {"sites": {"Sc": {"Vzz_1e21_V_per_m2": 2.5, "asymmetry": 0.03, "Vzz_axis": "at right angles to c", "isotope": "45Sc", "quadrupole_coupling_size_MHz": 13.3, "highest_NQR_line_MHz": 2.85}, "Ni": {"Vzz_1e21_V_per_m2": 5.02, "asymmetry": 0.11, "isotope": "61Ni", "quadrupole_coupling_size_MHz": 19.7, "highest_NQR_line_MHz": 9.86}, "Ag": {"Vzz_1e21_V_per_m2": 11.8, "asymmetry": 0.0}}}, "ground_state": {"method": "r²SCAN", "program": "our DFT code", "energy_above_hull_meV_per_atom": 38, "magnetic_order": "none"}, "notes_on_the_results": {"notes": ["Among the atoms of Sc, Vzz lies along 2 different directions.", "At Ni and Ag, a coarser mesh of k-points may change the gradient by up to a quarter, or by 0.04 × 10²¹ V/m² where it is small."]}, "run_times": {"this_property": ["Our DFT code, r²SCAN single point with electric field gradients (10 atoms, 2,430 k-points): 22 s on 16 vCPUs (AMD EPYC).", "Our DFT code, r²SCAN single point with electric field gradients (10 atoms, 1,176 k-points): 37 s on 4 vCPUs (AMD EPYC).", "Together these used 8.3 vCPU-minutes."]}}